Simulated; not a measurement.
{"formula": "AcRhTcO6", "space_group": "P312", "property": "band gap", "method": {"name": "HSE06, without phonons or spin–orbit coupling", "program": "dft", "known_error": "In our one test on a magnet of a 4d or 5d metal HSE06's gap was about 2 eV wider than the measured one, and in 44 magnetic insulators of 3d metals it missed by 0.7 eV on average."}, "notes": ["Whether the gap is direct is judged in the zone of the magnetic cell, which is twice as large as the crystal's primitive cell and folds its bands.", "Spin–orbit coupling, which is left out, may change this gap.", "An atomic sphere holds only a third to three quarters of a 4d or 5d ion's spin.", "The remaining notes are on the crystal's structure and ground state.", "r²SCAN can choose the wrong magnetic order, or give one to a crystal that really has none."], "caution": "Some of these results are doubtful; see the notes after them.", "values": {"band_gap_eV": 1.2, "gap_type": "indirect", "least_direct_gap_eV": 1.26, "band_gap_with_spin_orbit_eV": null, "sizes_of_the_largest_moments_within_atomic_spheres_μB": {"Tc": 0.67}}, "structure": {"cell": {"a": 5.273, "c": 5.214}, "sites": [["Rh", "1a", 0, 0, 0], ["Ac", "1d", "1/3", "2/3", 0.5], ["Tc", "1e", "2/3", "1/3", 0], ["O", "6l", 0.3428, 0.0546, 0.7938]], "relaxed_in": "r²SCAN", "starting_structure": "a calculated one from the Alexandria database"}, "ground_state": {"method": "r²SCAN", "program": "dft", "energy_above_hull_meV_per_atom": 43, "band_gap_eV": 0.35, "band_gap_with_spin_orbit_eV": 0.3, "magnetic_order": "antiferromagnetic"}, "notes_on_the_results": {"notes": ["HSE06 can hold up moments and open a false gap in a compound of a 4d or 5d metal that is really a metal, as many ruthenates and molybdates are.", "HSE06 with spin–orbit coupling isn't set up here for magnets. The change that the coupling makes in r²SCAN would leave a gap of 1.15 eV, but what it does to this partly filled shell there needn't hold in HSE06."]}, "run_times": {"this_property": ["HSE06 single point with band energies (18 atoms, 32 k-points, bands at 2 k-points, spin-polarised): 82 s on 32 vCPUs (Intel Xeon)."]}}